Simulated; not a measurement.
{"formula": "SrPdP2O7", "space_group": "Imma", "property": "relaxed structure and formation energy", "method": {"name": "r²SCAN", "program": "dft", "known_error": "On oxides and halides in our tests, it missed measured formation enthalpies by 0.07 eV per atom and volumes by 1% on average. Its competing phases and elements may have used any of our builds. Put on one zero, their energies agreed within 0.13 meV per atom in nine of ten, but about one magnetic run in fifty ended in another state."}, "notes": ["The hull is built from a list of measured and predicted phases of these elements, in the same method. Most of those were relaxed by a learned potential and then loosely by DFT, which in a few left the potential's cell as it was.", "In our tests the cohesive energies of 22 transition metals missed by 0.4 eV per atom on average, and a compound carries its elements' errors in proportion.", "A label such as O1 counts that element's sites, in the structure's order."], "caution": "Some of these results are doubtful; see the notes after them.", "values": {"formation_energy_eV_per_atom": -2.363, "energy_above_hull_meV_per_atom": 0, "cohesive_energy_eV_per_atom": 5.32, "band_gap_eV": 0.93, "gap_is_direct": true, "least_direct_gap_eV": 0.93, "density_g_per_cm3": 4.09, "volume_Å3_per_atom": 13.58, "magnetic_order": "none", "dimensions_of_bonding": 3, "is_polar": false, "nearest_neighbours_Å": {"P–O": 1.48, "Pd–O": 2.03, "Sr–O": 2.47}, "neighbours": {"Sr": "6 O (2 at 2.47 and 4 at 2.60 Å) [SrO₆ octahedron, angles 82 to 98°; 4 more O at 3.41 Å]", "Pd": "4 O at 2.03 Å and 2 Pd at 2.99 Å [PdO₄ square]", "P": "4 O (1 at 1.48, 2 at 1.55 and 1 at 1.61 Å)", "O1": "2 P at 1.61 Å (125° apart)", "O2": "1 P at 1.48 Å and 1 Sr at 2.47 Å", "O3": "1 P at 1.55 Å, 1 Pd at 2.03 Å (P–O–Pd 117°) and 1 Sr at 2.60 Å"}, "lowest_mixture_of_other_formulas": [{"formula": "SrP2O6", "space_group": "P2_1/c", "share_of_atoms": 0.818, "formation_energy_eV_per_atom": -2.736, "structure_is_from": "the Materials Project"}, {"formula": "PdO", "space_group": "P4_2/mmc", "share_of_atoms": 0.182, "formation_energy_eV_per_atom": -0.586, "structure_is_from": "the Materials Project"}], "energy_above_that_mixture_meV_per_atom": -19}, "structure": {"cell": {"a": 5.973, "b": 13.434, "c": 7.449}, "sites": [["Sr", "4a", 0, 0, 0], ["Pd", "4c", 0.25, 0.25, 0.25], ["P", "8h", 0, 0.1437, 0.553], ["O", "4e", 0, 0.25, 0.6533], ["O", "8h", 0, 0.0629, 0.6891], ["O", "16j", 0.2147, 0.1416, 0.4372]], "relaxed_in": "r²SCAN", "before_relaxation": {"source": "a calculated one from the Materials Project", "space_group": "Pnma", "cell": {"a": 13.606, "b": 6.074, "c": 7.437}, "sites": [["Sr", "4c", 0.242, 0.25, 0.2566], ["Pd", "4a", 0, 0, 0], ["P", "4c", 0.1222, 0.25, 0.7158], ["P", "4c", 0.4107, 0.25, 0.8229], ["O", "4c", 0.0224, 0.25, 0.5967], ["O", "4c", 0.2081, 0.25, 0.5896], ["O", "4c", 0.3384, 0.25, 0.9738], ["O", "8d", 0.097, 0.5345, 0.2094], ["O", "8d", 0.1203, 0.0377, 0.8341]]}}, "notes_on_the_results": {"notes": ["DFT reaches this structure both by itself and after a learned potential has taken the relaxation's first steps. No distortion of lower symmetry was looked for, except any that an order of spins or orbitals brings, so the crystal may be unstable against one.", "The crystal's relaxation began in space group Pnma with 44 atoms in the primitive cell, and ended within 0.03 Å of the higher symmetry of space group Imma.", "Through its 6 O, Sr shares corners with 4 Pd and 6 P. Through its 4 O, Pd shares corners with 4 Sr and 4 P. Through its 4 O, P shares corners with 3 Sr, 2 Pd and 1 P (P–O–P 125°).", "The formation energy is relative to fcc Sr (ferromagnetic in r²SCAN, unlike the real metal; the moments lower that metal by about 8 meV per Sr atom), fcc Pd (ferromagnetic in r²SCAN, unlike the real metal; the moments lower that metal by about 10 meV per Pd atom), black P (measured enthalpies usually start from red P or else from white P, which lies higher) and O₂ molecules.", "Another structure of this formula, one from the Materials Project in space group Pnma, is level with the crystal, and has nearly the same volume.", "No moments survive from a start with parallel spins.", "The band gap is direct, at the zone-boundary point k = (0, 0.5, 0.5). The valence bands are as high at the zone-boundary point k = (0, 1, 0), to within 0.01 eV. Here k is in the reciprocal axes of the conventional cell.", "In our tests on compounds of Rh, Ir, Pd, Pt or Au with oxygen or a halogen, so narrow a gap in r²SCAN was typically 45 to 65% narrower than HSE06's, which may itself be too wide."]}, "run_times": {"relaxation_and_ground_state": ["The learned potential PET-MAD, first guess at the structure, which DFT may not use (44 atoms): 19 s on 4 vCPUs (AMD EPYC).", "r²SCAN single point, 5 runs: from 9 s (22 atoms, 192 k-points) to 26 s (44 atoms, 96 k-points) on 16 vCPUs (AMD EPYC), summing to 90 s.", "r²SCAN single point, 2 runs (22 atoms): 19 s (32 k-points, spin-polarised) and 22 s (135 k-points) on 4 vCPUs (AMD EPYC).", "r²SCAN relaxation, 5 runs: from 11 s (22 atoms, 72 k-points, 2 steps) to 24 s (44 atoms, 36 k-points, 8 steps) on 16 vCPUs (AMD EPYC), summing to 94 s.", "r²SCAN single point with band energies, 2 runs (22 atoms, 96 k-points): 7 s (bands at 21 k-points) and 12 s (bands at 97 k-points) on 16 vCPUs (AMD EPYC).", "Together these used 58 vCPU-minutes."]}}